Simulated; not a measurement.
{"subject": "a clean grain boundary", "material": "Ag (fcc)", "boundary": "Σ29 (423)[11-2] symmetric tilt boundary", "method": "Plane-wave PAW DFT in our DFT code, at 0 K, without vibrations or spin–orbit coupling. The cell is a periodic bicrystal of 66 atoms, with two equivalent boundaries about 13 Å apart. r²SCAN relaxed its atoms (to 0.01 eV/Å, from a shaken start in place of the program's test for saddles) and its third vector, with the other two held at r²SCAN's bulk lattice. The boundary's energy is the bicrystal's excess over the perfect crystal, on the same k-points in the plane. The work of separation is the energy to part one boundary into two faces in the same repeat, so it has no plastic work and no larger reconstruction. The faces are as the cut leaves them, and may keep part of the boundary. r²SCAN relaxed the faces on a coarser mesh, and their energy is on the bicrystal's. The values in PBEsol and RPBE are single points on r²SCAN's structures, scaled evenly to each method's own bulk volume. The bicrystal's mesh has 72 k-points, a Gaussian smearing of 0.15 eV is extrapolated to none, and the smooth cutoff's middle is 450 eV in r²SCAN, 450 eV in PBEsol and 450 eV in RPBE. The search for lower electronic states was on for these energies.", "search": "Potentials only proposed the structures. 936 trials, many with annealing, varied the grains' slide and the boundary's number of atoms, in repeats of up to 2 coincidence cells. Most ran on the learned potential NEP89, and the learned potential PET-MAD ranked the best. The first two searches, which were independent, ended on the same energy. r²SCAN relaxed 5 candidates, and this is the lowest that ended soundly, or the simplest within 0.003 J/m² plus 0.7% of it. The cut is the weakest that the potential found among 51 flat and wavy ones.", "lab_check": "This sort missed its lab check, of clean boundaries in metals. The median of three of our higher-energy boundaries stood for a polycrystal. The energies were measured hot, and ours are at 0 K. Works of separation are unchecked.", "our_tests": "These are of samples from all our crystals. Of 62 boundaries searched again, about three times as long and from other seeds, 4 fell by 3 to 5% in energy and no other by over 1%. In 30, grains 1.7 times as thick changed the energy by 1.3% on average (at most 6.5%), and the excess volume by 0.03 Å (10% of its mean). Relaxing 13 again, with no symmetry and the program's own tolerances and test for saddles, left 12 within 0.5%, while one grain of the other transformed. On six, VASP's r²SCAN was within 3% of our DFT code's in the work of separation, and in the energy within 4%, or 0.003 J/m² for a twin of 0.02.", "geometry": {"relation": "The upper grain is the lower one turned by 180° about the boundary's normal.", "disorientation_deg": 46.4, "lower_grain's_directions": {"x": "[11-2]", "y": "[-7 11 2]"}, "r²SCAN_lattice_constants_A": [4.105, 4.105, 4.105], "in_series": ["symmetric tilt about [11-2], at 149.6° (the tilt angle, which is 0° on (1-10))"]}, "boundary_energy_J_m2": {"r²SCAN": 0.535, "PBEsol": 0.649, "RPBE": 0.42}, "work_of_separation_J_m2": {"r²SCAN": 1.54, "PBEsol": 1.65, "RPBE": 0.86}, "agreement": "The methods agree on the sign of the boundary's energy, and span 43% of r²SCAN's value. The methods agree on the sign of the work of separation, and span 51% of r²SCAN's value.", "r²SCAN_plain_faces": {"about": "r²SCAN relaxed the perfect crystal's slab, 14 Å thick or more and in its smallest repeat, at the flat cut on this plane that the potential found weakest. Where the grains' planes differ, it's the mean of their two slabs. The work to those faces is the work of that cleaving less the boundary's energy.", "work_of_cleaving_the_perfect_crystal_J_m2": 2.08, "work_of_separation_to_those_faces_J_m2": 1.55}, "r²SCAN_form": {"about": "A bond joins atoms within 3.5 Å. An atom is disturbed if its nearest shells, of twelve or more atoms, lie, as a root mean square, over a tenth of the shortest bond from their places in either grain. A hole's radius is the distance from its middle to the nearest nucleus. Counts are for one boundary.", "excess_volume_A3_per_A2": 0.34, "repeat_in_coincidence_cells": 1, "repeat's_area_A2": 45.4, "the_boundary's_plane_is": "a glide plane", "disturbed_atoms_per_nm2": 30.9, "net_bonds_missing_per_nm2": 22.0, "bonds_cut_in_separation_per_nm2": 26.4, "shortest_distances_A": {"bicrystal": {"Ag–Ag": 2.7}, "bulk": {"Ag–Ag": 2.9}}, "roomiest_hole's_radius_A": {"bicrystal": 2.34, "bulk": 2.05}}, "r²SCAN_sites": {"about": "The 8 most disturbed of the boundary's unlike sites, and then the bulk's.", "columns": ["element", "height_over_the_boundary_A", "in_each_repeat", "bonds", "shortest_bond_A", "mean_bond_A", "voronoi_volume_A3", "bader_charge_e"], "rows": [["Ag", 0.6, 2, 9, 2.7, 2.78, 17.6, -0.04], ["Ag", 0.59, 2, 11, 2.86, 2.95, 19.4, 0.01], ["Ag", 1.83, 2, 11, 2.78, 2.91, 18.3, 0.0], ["Ag", 1.54, 2, 11, 2.76, 2.88, 17.9, -0.01], ["Ag", 1.2, 2, 10, 2.7, 2.86, 18.4, 0.0], ["Ag", 2.17, 2, 11, 2.78, 2.92, 18.6, 0.0], ["Ag", 2.62, 2, 11, 2.76, 2.91, 18.6, 0.01], ["Ag", 3.11, 2, 12, 2.74, 2.9, 17.2, 0.0], ["Ag", "bulk", null, 12, 2.9, 2.9, 17.3, 0.0]]}, "r²SCAN_other_forms": [{"repeat_in_coincidence_cells": 2, "boundary_energy_J_m2": 0.545, "excess_volume_A3_per_A2": 0.33}, {"repeat_in_coincidence_cells": 2, "boundary_energy_J_m2": 0.554, "excess_volume_A3_per_A2": 0.35}], "r²SCAN_structure": {"about": "The relaxed bicrystal, in Cartesian Å. One boundary lies at z = 12.92, and the other at about 0.", "cell": [[5.028, 0.0, 0.0], [1.676, 9.025, 0.0], [0.0, 0.0, 25.845]], "atoms": ["Ag 1.26 0.65 0.59", "Ag 3.76 2.05 0.60", "Ag 5.46 8.37 1.20", "Ag 2.88 6.96 1.54", "Ag 5.44 5.49 1.83", "Ag 2.92 4.17 2.17", "Ag 5.49 2.74 2.62", "Ag 2.92 1.34 3.11", "Ag 2.11 8.98 3.42", "Ag 4.61 7.54 3.81", "Ag 2.08 6.15 4.17", "Ag 4.60 4.74 4.52", "Ag 2.09 3.36 4.92", "Ag 4.62 1.95 5.33", "Ag 2.10 0.54 5.73", "Ag 6.29 8.17 6.08", "Ag 3.77 6.77 6.46", "Ag 1.25 5.37 6.84", "Ag 3.76 3.97 7.19", "Ag 1.25 2.56 7.59", "Ag 3.77 1.15 8.00", "Ag 2.94 8.79 8.41", "Ag 5.46 7.39 8.75", "Ag 2.93 5.99 9.11", "Ag 5.43 4.55 9.51", "Ag 2.95 3.18 9.82", "Ag 0.37 1.77 10.30", "Ag 2.95 0.34 10.75", "Ag 2.10 8.04 11.09", "Ag 4.66 6.58 11.38", "Ag 2.08 5.16 11.72", "Ag 2.11 2.47 12.33", "Ag 4.61 3.86 12.34", "Ag 5.44 8.37 13.51", "Ag 2.95 6.98 13.52", "Ag 1.24 0.65 14.12", "Ag 3.82 2.06 14.46", "Ag 1.27 3.53 14.75", "Ag 3.79 4.85 15.10", "Ag 1.21 6.29 15.55", "Ag 3.79 7.69 16.03", "Ag 4.59 0.04 16.34", "Ag 2.09 1.48 16.73", "Ag 4.62 2.88 17.09", "Ag 2.10 4.28 17.44", "Ag 4.61 5.66 17.84", "Ag 2.08 7.08 18.25", "Ag 4.60 8.48 18.65", "Ag 0.41 0.85 19.01", "Ag 2.93 2.26 19.38", "Ag 5.46 3.66 19.76", "Ag 2.94 5.06 20.11", "Ag 5.46 6.46 20.52", "Ag 2.93 7.88 20.93", "Ag 3.76 0.23 21.33", "Ag 1.24 1.63 21.68", "Ag 3.77 3.03 22.04", "Ag 1.27 4.47 22.43", "Ag 3.75 5.85 22.74", "Ag 6.33 7.25 23.22", "Ag 3.76 8.68 23.67", "Ag 4.60 0.98 24.01", "Ag 2.05 2.45 24.31", "Ag 4.62 3.86 24.65", "Ag 4.59 6.56 25.25", "Ag 2.10 5.16 25.26"]}, "run_times": ["search for the boundary's low forms, on the learned potential NEP89 (in LAMMPS) and the learned potential PET-MAD, 2 runs: 326 to 360 s each on 16 vCPUs (AMD EPYC, Intel Xeon).", "r²SCAN relaxation of the bulk, in our DFT code (1 atoms): 17 s on 16 vCPUs (AMD EPYC).", "r²SCAN relaxation of one form of the boundary, with single points of it and of the perfect crystal, in our DFT code, 3 runs (66 atoms): 283 to 368 s each on 16 vCPUs (Intel Xeon 6975P-C).", "r²SCAN relaxation of one form of the boundary, with single points of it and of the perfect crystal, in our DFT code (134 atoms): 578 s on 32 vCPUs (AMD EPYC 9755).", "r²SCAN relaxation of one form of the boundary, with single points of it and of the perfect crystal, in our DFT code (134 atoms): 26 s on one H100.", "r²SCAN single points of the bicrystal and the perfect crystal, in our DFT code, 3 runs (66 to 134 atoms): 35 to 51 s each on one H100.", "search for the weakest cut, on the learned potential PET-MAD (66 atoms): 74 s on 16 vCPUs (Intel Xeon).", "r²SCAN relaxation and single point of the cleaved cell, in our DFT code, 2 runs (37 to 66 atoms): 30 s each on one H100.", "PBEsol relaxation of the bulk, in our DFT code (1 atoms): 20 s on 16 vCPUs (AMD EPYC).", "PBEsol single points of the bicrystal and the perfect crystal, in our DFT code (66 atoms): 17 s on one H100.", "PBEsol single point of the cleaved cell, in our DFT code (66 atoms): 19 s on one H100.", "RPBE relaxation of the bulk, in our DFT code (1 atoms): 13 s on 16 vCPUs (AMD EPYC).", "RPBE single points of the bicrystal and the perfect crystal, in our DFT code (66 atoms): 18 s on one H100.", "RPBE single point of the cleaved cell, in our DFT code (66 atoms): 17 s on one H100.", "search for the perfect crystal's weakest flat cut, on the learned potential PET-MAD (37 atoms): 20 s on 8 vCPUs (AMD EPYC)."]}